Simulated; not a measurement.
{"formula": "Ca2AgAl", "space_group": "P2_1/m", "property": "plasma frequency and Fermi velocity", "method": {"name": "r²SCAN", "program": "The DFT code and BoltzTraP2 26.3.1", "known_error": "In our tests on 28 metals, its plasma frequencies missed the measured ones by 13% in the median and were mostly too high, most of all in the magnets Fe and FeSn, at 1.7 and 2.6 times the measured."}, "notes": ["BoltzTraP2 interpolated the bands from 1940 irreducible k-points. The sums over the Fermi surface are at 300 K, without spin–orbit coupling. The plasma frequency is Drude's, unscreened. All electrons are taken to have one mean free path λ, which isn't calculated. Correlations that make electrons heavier are left out."], "values": {"plasma_frequency_eV": 3.82, "rms_fermi_velocity_1e5_m_per_s": 4.97, "resistivity_times_mean_free_path_1e-16_ohm_m2": 18.9, "lowest_plasma_frequency_eV": 2.35, "highest_plasma_frequency_eV": 5.53, "resistivity_times_mean_free_path_along_best_axis_1e-16_ohm_m2": 9.79, "resistivity_times_mean_free_path_along_worst_axis_1e-16_ohm_m2": 39.9}, "structure": {"cell": {"a": 6.013, "b": 4.425, "c": 8.8, "beta": 107.61}, "sites": [["Ca", "2e", 0.2125, 0.25, 0.4257], ["Ca", "2e", 0.7185, 0.25, 0.9308], ["Ag", "2e", 0.1608, 0.25, 0.7812], ["Al", "2e", 0.651, 0.25, 0.2828]], "relaxed_in": "r²SCAN", "starting_structure": "a calculated one from the Alexandria database"}, "ground_state": {"method": "r²SCAN", "program": "dft", "energy_above_hull_meV_per_atom": 60, "magnetic_order": "none"}, "notes_on_the_results": {"notes": ["The plasma frequency is 5.53 eV along b, 2.77 at 7° from a and 2.35 at 7° from the normal to the ab plane, with a root mean square of 3.82. On their own k-mesh, these sums have 0.63 states per eV and atom at the Fermi level.", "The resistivity times λ is 9.79 × 10⁻¹⁶ Ω m² along b, 31.3 at 8° from a and 39.9 at 8° from the normal to the ab plane, with a harmonic mean of 18.9."]}, "run_times": {"this_property": ["r²SCAN single point with band energies, 8 runs (8 atoms, 240 k-points): from 11 s (bands at 95 k-points) to 22 s (bands at 970 k-points) on 16 vCPUs (AMD EPYC), summing to 2.0 min.", "BoltzTraP2, band interpolation and Boltzmann transport, 4 runs (8 atoms): from 5 s (6 bands, 95 irreducible k-points) to 25 s (7 bands, 1,940 irreducible k-points) on 4 vCPUs (AMD EPYC), summing to 44 s.", "Together these used 35 vCPU-minutes."]}}